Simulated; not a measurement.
{"formula": "BaSr6Ca5", "space_group": "Immm", "property": "plasma frequency and Fermi velocity", "method": {"name": "r²SCAN", "program": "The DFT code and BoltzTraP2 26.3.1", "known_error": "In our tests on 28 metals, its plasma frequencies missed the measured ones by 13% in the median and were mostly too high, most of all in the magnets Fe and FeSn, at 1.7 and 2.6 times the measured."}, "notes": ["BoltzTraP2 interpolated the bands from 3194 irreducible k-points. The sums over the Fermi surface are at 300 K, without spin–orbit coupling. The plasma frequency is Drude's, unscreened. All electrons are taken to have one mean free path λ, which isn't calculated. Correlations that make electrons heavier are left out.", "These are the figures of the magnetic order that is given, and can change much with that order."], "caution": "The crystal's structure or ground state is in some doubt; see the notes after the results.", "structure": {"cell": {"a": 5.943, "b": 11.765, "c": 17.71}, "sites": [["Ba", "2a", 0, 0, 0], ["Sr", "4h", 0, 0.2372, 0.5], ["Sr", "8l", 0, 0.2561, 0.1683], ["Ca", "2d", 0.5, 0, 0.5], ["Ca", "4i", 0, 0, 0.3292], ["Ca", "4j", 0.5, 0, 0.1697]], "relaxed_in": "r²SCAN", "starting_structure": "a calculated one from the Alexandria database"}, "values": {"plasma_frequency_eV": 2.44, "rms_fermi_velocity_1e5_m_per_s": 3.34, "resistivity_times_mean_free_path_1e-16_ohm_m2": 30.5, "lowest_plasma_frequency_eV": 2.37, "highest_plasma_frequency_eV": 2.52, "resistivity_times_mean_free_path_along_best_axis_1e-16_ohm_m2": 29.5, "resistivity_times_mean_free_path_along_worst_axis_1e-16_ohm_m2": 31.4, "spin_polarisation_of_current_percent": -2}, "ground_state": {"method": "r²SCAN", "program": "dft", "energy_above_hull_meV_per_atom": 35, "magnetic_order": "ferromagnetic", "kind_of_order_is_decided_in_this_method": false}, "notes_on_the_results": {"notes": ["The plasma frequency is 2.52 eV along a, 2.41 along b and 2.37 along c, with a root mean square of 2.44.", "The resistivity times λ is 29.5 × 10⁻¹⁶ Ω m² along a, 30.5 along b and 31.4 along c, with a harmonic mean of 30.5.", "The mean plasma frequency is 1.70 eV for the majority spin and 1.74 eV for the minority spin, which add in squares. In these sums the two spins have 0.41 and 0.64 states per eV and atom, with root-mean-square velocities of 3.75 and 3.05 × 10⁵ m/s. With one relaxation time, the current's spin polarisation is 2%, in favour of the minority spin.", "The remaining notes are on the crystal's structure and ground state.", "The magnetic order is undecided, since the lowest states are too close to rank with confidence. DFT often gives a metal weak moments that the real one lacks, so this one's may not be real."]}, "run_times": {"this_property": ["r²SCAN single point with band energies, 15 runs (12 atoms, 144 k-points, spin-polarised): from 42 s (bands at 30 k-points) to 2.2 min (bands at 799 k-points) on 16 vCPUs (AMD EPYC), summing to 26 min.", "BoltzTraP2, band interpolation and Boltzmann transport, 5 runs (12 atoms): from 4 s (24 bands, 30 irreducible k-points) to 17 s (25 bands, 1,151 irreducible k-points) on 4 vCPUs (AMD EPYC), summing to 38 s.", "BoltzTraP2, band interpolation and Boltzmann transport (12 atoms, 26 bands, 3,194 irreducible k-points): 87 s on 32 vCPUs (AMD EPYC).", "Together these used 7.7 vCPU-hours."]}}